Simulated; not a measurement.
{"formula": "Ti2BiSb", "space_group": "Pbcm", "property": "Mössbauer parameters", "of": {"nucleus": "121Sb"}, "method": {"name": "r²SCAN", "program": "dft", "known_error": "In our tests its isomer shifts missed 16 measured ones by 0.5 mm/s on average, and its quadrupole couplings missed 83 measured ones of various elements, three of them Sb's, by 10% in the median."}, "notes": ["The parameters are for atoms at rest. Velocities are for the γ ray of 37.13 keV. The coupling is eQVzz, for the ground level's tabulated quadrupole moment Q of −543 mb (Stone, IAEA, INDC(NDS)-0833, 2021).", "The hyperfine field rests on the calculated magnetic order, leaves out its orbital and dipolar parts, and isn't given as a value. At Sb in Pd₂MnSb it was 15% too large (Phys. Rev. C 13, OSTI 7362589).", "The isomer shift is against InSb, from the density at the nucleus by a straight line that is fitted to the measured shifts of 16 sites. In our tests that line put InSb itself at +0.47 mm/s, and not at zero. How well it ranks similar crystals hasn't been tested.", "Spin–orbit coupling is left out, which can move the gradients at and beside Bi and Sb. In our tests it moved some heavy elements' by next to nothing, and Bi's in Bi₂Se₃ by over half.", "The gradients are those of the magnetic state, whose order, uneven filling of the orbitals or slight distortion can give a site a gradient or an asymmetry that the structure's symmetry forbids.", "Where the asymmetry is near 1, the signs and Vzz's axis say little.", "The remaining notes are on the crystal's structure and ground state.", "r²SCAN can give a metal moments that are too large, or that the real one lacks, and can choose the wrong order."], "structure": {"cell": {"a": 8.21, "b": 7.142, "c": 6.267}, "sites": [["Ti", "4c", 0.1117, 0.25, 0], ["Ti", "4c", 0.64, 0.25, 0], ["Bi", "4d", 0.3766, 0.0888, 0.25], ["Sb", "4d", 0.1247, 0.576, 0.25]], "relaxed_in": "r²SCAN", "starting_structure": "a calculated one from the Alexandria database"}, "values": {"sites": {"Sb": {"isomer_shift_mm_per_s": 1.43, "quadrupole_coupling_mm_per_s": 0.85, "Vzz_1e21_V_per_m2": 1.95, "asymmetry": 0.98, "contact_hyperfine_field_T": null}}}, "ground_state": {"method": "r²SCAN", "program": "dft", "energy_above_hull_meV_per_atom": 18, "magnetic_order": "antiferromagnetic"}, "notes_on_the_results": {"notes": ["At Sb the asymmetry is so near 1 that the quadrupole coupling and Vzz have no sign.", "At Sb the calculation gives a contact hyperfine field of zero.", "By Löwdin's projections, Sb's valence shell holds 1.60 s and 3.89 p electrons, of which the p orbital along the axis of Vzz holds 1.30 electrons, and the two across it 1.29 each on average. These counts move charge from anions to cations, so they compare only between sites with like neighbours, and to about 0.03 electron. In our tests an imbalance of under 0.2 electron followed the gradient poorly. In a few test crystals an s electron was worth about −19 mm/s of shift, and a p electron +1."]}, "run_times": {"this_property": ["r²SCAN single point with electric field gradients, 2 runs (32 atoms, spin-polarised): 1.9 min (80 k-points) and 1.9 min (128 k-points) on 16 vCPUs.", "r²SCAN single point (32 atoms, 120 k-points, spin-polarised): 3.5 min on 16 vCPUs (Intel Xeon).", "Together these used 2.0 vCPU-hours."]}}